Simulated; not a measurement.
{"title": "Si in place of P, by its depth in H-covered InP(001)-2×2", "sort": "surface segregation", "process": "epitaxy on InP from the vapour, or its doping, pretreatment or contamination", "equation": "Si (deep) + P (shallow) → Si (shallow) + P (deep)", "surface": "H-covered InP(001)-2×2: rows of P dimers. One atom of each dimer bears H.", "series": [{"series": "surface segregation, as its sublattice changes (dopant: Si; crystal: InP; face: (001)-2×2; cover: H)", "what_changes": "its sublattice", "here": "anion sites"}, {"series": "surface segregation, as the dopant changes (its sublattice: anion sites; crystal: InP; face: (001)-2×2; cover: H)", "what_changes": "the dopant", "here": "Si"}, {"series": "surface segregation, as the crystal changes (dopant: Si; its sublattice: anion sites; face: (001)-2×2; cover: H)", "what_changes": "the crystal", "here": "InP"}], "method": {"slab": "The slab has 15 atomic layers, and was built at the bulk's r²SCAN+rVV10 lattice constants. Its lowest two layers are held, as is the underside's ending of H on three dangling bonds in four. The top's reconstruction and cover were chosen, and weren't tested against others. The dopant was relaxed from the lattice's sites, and from those with four neighbours in the lattice also with one bond stretched. No other form, such as an interstitial, was searched for. For this record DFT relaxed all but the 28 held atoms of the slab's 136 (In₅₆SiP₆₃H₁₆), in a periodic cell of 11.77 by 11.77 Å at 90° (1.39 nm²) that is 35 Å high.", "dft": "Plane-wave PAW DFT in our DFT code, with a cutoff of 510 eV (around which the plane waves fade out), a 2×2 mesh of k-points shifted from Γ by 0.5 and 0.5 of a step, Gaussian smearing of 0.02 eV and a dipole correction. Structures were converged on r²SCAN+rVV10's own forces, to 0.03 eV/Å unless a doubt says otherwise, by our optimiser, in which a learned potential only chooses the next point. Each energy is then a single point with a search for lower electronic states, magnetic ones included. The values in HSE06-D3(BJ), rev-vdW-DF2 and RPBE are such single points on r²SCAN+rVV10's structures, and not those methods' own minima or saddles. RPBE has no dispersion term, so can put a state that dispersion binds, as it does a large adsorbed molecule, far too high.", "search": "Each slab was relaxed by DFT from the built lattice, with no search for rebuilt forms, so a lower form may exist.", "warnings": "The optimiser's points go through the program's interface for dynamics, which can warn of a trajectory's energy whenever the search jumps to an unrelated structure. A real change of electronic state at a given structure shows against its single point, and is then listed as a doubt."}, "known_errors": ["This sort of step missed our check against measurements. Against 6 measured segregation enthalpies on Si(001) and Ge(001), r²SCAN+rVV10 was off by 0.29 eV on average (53% of their mean size), and too low in 4. On the same structures the error was 0.30 eV (53%) in HSE06-D3(BJ), 0.26 eV (47%) in rev-vdW-DF2, 0.28 eV (51%) in RPBE. Of 9 differences over 0.3 eV between those cases, r²SCAN+rVV10 had the right sign in 8, and was off by 0.39 eV (72%) on average. The references are all one laboratory's, from growth that may not have reached equilibrium, and no compound was checked.", "On our structures, mostly of non-metals, VASP's single points repeated 133 of r²SCAN+rVV10's barriers to 0.008 eV on average (1% of their mean size), and 159 reaction energies to 0.012 eV (1%). A finer k-mesh moved such values by under 0.01 eV on average (under 1%), and by 0.17 eV at most.", "Segregation energies can depend more on the k-mesh than that average, where the dopant gives a carrier. A dopant can also give its carrier to the surface's own states, and its energy then needn't have levelled off by the deep reference's layer.", "Energies are electronic ones, extrapolated to no smearing, with no zero-point, thermal or entropy terms and no spin–orbit coupling. They hold for this slab and coverage, and the slab's size wasn't varied for this case."], "values": [{"quantity": "segregation energy to the top atomic layer (a covered site)", "definition": "The neutral slab's energy with the Si atom there, less that with it in the ninth atomic layer, so it's negative where the shallower site is favoured. There is one Si atom to 139 Å² of the face, so neither state is the dilute bulk's. Where a layer has several such sites, the lowest counts. In a covered site the Si atom starts bonded to that site's H.", "eV": {"r²SCAN+rVV10": -1.01, "HSE06-D3(BJ)": -1.06, "rev-vdW-DF2": -0.89, "RPBE": -0.96}, "agreement": "The slab's 3 methods with dispersion agree on the sign, and span 0.17 eV, or 17% of r²SCAN+rVV10's value. RPBE, without dispersion, has the same sign as r²SCAN+rVV10."}, {"quantity": "segregation energy to the top atomic layer (a threefold site next to one anion)", "definition": "As for the value before, at this site.", "eV": {"r²SCAN+rVV10": -0.69, "HSE06-D3(BJ)": -1.02, "rev-vdW-DF2": -0.38, "RPBE": -0.39}, "agreement": "The slab's 3 methods with dispersion agree on the sign, and span 0.64 eV, or 93% of r²SCAN+rVV10's value. RPBE, without dispersion, has the same sign as r²SCAN+rVV10."}, {"quantity": "segregation energy to the third atomic layer", "definition": "As for the value before, at this site.", "eV": {"r²SCAN+rVV10": -0.64, "HSE06-D3(BJ)": -0.68, "rev-vdW-DF2": -0.58, "RPBE": -0.6}, "agreement": "The slab's 3 methods with dispersion agree on the sign, and span 0.10 eV, or 16% of r²SCAN+rVV10's value. RPBE, without dispersion, has the same sign as r²SCAN+rVV10."}, {"quantity": "segregation energy to the fifth atomic layer", "definition": "As for the value before, at this site.", "eV": {"r²SCAN+rVV10": -0.08, "HSE06-D3(BJ)": -0.07, "rev-vdW-DF2": -0.08, "RPBE": -0.1}, "agreement": "The slab's 3 methods with dispersion agree on the sign, and span 0.01 eV. RPBE, without dispersion, has the same sign as r²SCAN+rVV10."}, {"quantity": "segregation energy to the seventh atomic layer", "definition": "As for the value before, at this site.", "eV": {"r²SCAN+rVV10": -0.09, "HSE06-D3(BJ)": -0.08, "rev-vdW-DF2": -0.09, "RPBE": -0.09}, "agreement": "The slab's 3 methods with dispersion agree on the sign, and span 0.01 eV. RPBE, without dispersion, has the same sign as r²SCAN+rVV10."}], "notes": ["HSE06-D3(BJ)'s values are less sure, since the program warned of the state “Si in the ninth atomic layer” (gap may close).", "In HSE06-D3(BJ) the total moment of 4 of the states doesn't fit the number of electrons, since levels are partly filled over the k-points. A state with a gap may lie lower in that method."], "states": {"about": "All of these are r²SCAN+rVV10's, unless a key names another method. An atom's number is its place in the cell, and a bonded neighbour is any atom within about 1.3 times the sum of the covalent radii, which at a saddle can be a mere contact. Bader's charges are left out where their basins were doubtful, and on a slab with covalent bonds between like atoms, where their signs can mislead. Löwdin's are on another scale, and are too positive by the electrons that their orbitals miss, as their mean shows. Atoms' moments are Hirshfeld's. A slab's gap and edges are those of the whole thin slab at its k-points, surface states and underside included, so they aren't the material's own. Those points omit Γ, so they can overstate even the slab's gap, and serve only to compare states. The dipole is the whole cell's, and is positive where its positive end is on top.", "each": [{"state": "Si in the top atomic layer (a covered site)", "formula": "In₅₆SiP₆₃H₁₆", "forms_relaxed_by_dft": 1, "bonded_neighbours_Å": {"Si4": "H135 1.49, P5 2.27, In12 2.66, In14 2.66"}, "loewdin_charges_e": {"Si4": 0.16, "mean of all atoms": 0.03}, "gap_eV": {"r²SCAN+rVV10": 0.0, "HSE06-D3(BJ)": 0.0}, "dipole_e_Å": -0.3, "positions_Å": "Si4 6.61 5.26 27.49; P5 5.01 6.86 27.67; In12 5.76 3.13 26.12; In14 8.73 6.10 26.12; H135 6.96 4.90 28.89"}, {"state": "Si in the top atomic layer (a threefold site next to one anion)", "formula": "In₅₆SiP₆₃H₁₆", "forms_relaxed_by_dft": 1, "bonded_neighbours_Å": {"Si5": "P4 2.31, In16 2.58, In13 2.58"}, "loewdin_charges_e": {"Si5": -0.01, "mean of all atoms": 0.03}, "moments_muB": {"cell": 1.0, "Si5": 0.65}, "gap_eV": {"r²SCAN+rVV10": 0.92, "HSE06-D3(BJ)": 1.28}, "band_edges_from_the_vacuum_eV": {"r²SCAN+rVV10": {"highest_filled": -4.81, "lowest_empty": -3.89}, "HSE06-D3(BJ)": {"highest_filled": -5.03, "lowest_empty": -3.75}}, "dipole_e_Å": -0.11, "positions_Å": "P4 6.76 5.10 27.24; Si5 5.13 6.73 27.45; In13 3.13 5.81 26.10; In16 6.06 8.74 26.10"}, {"state": "Si in the third atomic layer", "formula": "In₅₆SiP₆₃H₁₆", "forms_relaxed_by_dft": 4, "bonded_neighbours_Å": {"Si18": "In10 2.57, In12 2.57, In28 2.61, In26 2.61"}, "loewdin_charges_e": {"Si18": -0.24, "mean of all atoms": 0.03}, "gap_eV": {"r²SCAN+rVV10": 0.0, "HSE06-D3(BJ)": 0.0}, "dipole_e_Å": -0.11, "positions_Å": "In10 9.13 -0.01 26.09; In12 5.68 3.05 26.09; Si18 7.40 1.52 24.95; In26 5.99 0.07 23.31; In28 8.82 2.97 23.31"}, {"state": "Si in the fifth atomic layer", "formula": "In₅₆SiP₆₃H₁₆", "forms_relaxed_by_dft": 4, "bonded_neighbours_Å": {"Si37": "In30 2.52, In48 2.55, In45 2.55, In31 2.55"}, "loewdin_charges_e": {"Si37": -0.27, "mean of all atoms": 0.03}, "gap_eV": {"r²SCAN+rVV10": 0.0, "HSE06-D3(BJ)": 0.0}, "dipole_e_Å": -0.1, "positions_Å": "In30 5.95 5.91 22.90; In31 3.00 8.87 23.31; Si37 4.39 7.48 21.69; In45 2.96 6.00 20.18; In48 5.86 8.90 20.18"}, {"state": "Si in the seventh atomic layer", "formula": "In₅₆SiP₆₃H₁₆", "forms_relaxed_by_dft": 4, "bonded_neighbours_Å": {"Si51": "In45 2.54, In44 2.54, In62 2.56, In59 2.56"}, "loewdin_charges_e": {"Si51": -0.26, "mean of all atoms": 0.03}, "moments_muB": {"cell": -0.01}, "gap_eV": {"r²SCAN+rVV10": 0.0, "HSE06-D3(BJ)": 0.0}, "dipole_e_Å": -0.12, "positions_Å": "In44 5.96 2.94 20.18; In45 2.95 5.97 20.18; Si51 4.46 4.46 18.81; In59 3.00 3.01 17.29; In62 5.91 5.91 17.28"}, {"state": "Si in the ninth atomic layer", "formula": "In₅₆SiP₆₃H₁₆", "forms_relaxed_by_dft": 4, "bonded_neighbours_Å": {"Si68": "In78 2.54, In60 2.54, In62 2.55, In76 2.55"}, "loewdin_charges_e": {"Si68": -0.25, "mean of all atoms": 0.03}, "moments_muB": {"cell": 0.58}, "gap_eV": {"r²SCAN+rVV10": 0.01, "HSE06-D3(BJ)": 0.05}, "dipole_e_Å": -0.16, "positions_Å": "In60 8.85 2.99 17.20; In62 5.93 5.91 17.31; Si68 7.37 4.48 15.77; In76 5.93 2.98 14.30; In78 8.83 5.94 14.29"}]}, "run_times": ["r²SCAN+rVV10 relaxation in our DFT code, with the learned potential PET-MAD choosing the steps, 18 runs (136 atoms): 433 to 2,224 s each on 32 vCPUs (AMD EPYC, Intel Xeon).", "r²SCAN+rVV10 single point in our DFT code, with a search for lower electronic states, 18 runs (136 atoms): 196 to 1,058 s each on 32 vCPUs (AMD EPYC, Intel Xeon).", "rev-vdW-DF2 single point in our DFT code, with a search for lower electronic states, 6 runs (136 atoms): 156 to 410 s each on 32 vCPUs (AMD EPYC, Intel Xeon).", "RPBE single point in our DFT code, with a search for lower electronic states, 6 runs (136 atoms): 117 to 756 s each on 32 vCPUs (AMD EPYC, Intel Xeon).", "HSE06-D3(BJ) single point in our DFT code, with a search for lower electronic states, 6 runs (136 atoms): 37 to 49 s each on one H100."]}